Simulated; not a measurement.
{"formula": "ThPtGa", "space_group": "P-62m", "property": "dilute substitutional solute", "of": {"solute": "Al"}, "method": {"name": "r²SCAN supercell, relaxed in a fixed cell and corrected for its strain", "program": "dft", "known_error": "In pure non-magnetic metals, plain r²SCAN missed 22 measured heats of solution by 0.13 eV on average and up to 0.5, 32 changes of volume by 0.6 Å³ and up to 3.8, with transition metals' the worst, and 18 bindings with a vacancy by 0.07 eV and up to 0.2, and all three heats at saturation were 0.3 to 0.7 eV too high; no compound was checked."}, "notes": ["One atom of Al took the place of one of Ga or Th or Pt in a supercell of 54 atoms that repeats every 11.0 Å, and the atoms were relaxed in the fixed cell. Each of four unlike sites was calculated.", "An element's sites are numbered in the order in which the structure lists them.", "The values leave out spin–orbit coupling."], "caution": "The crystal's structure or ground state is in some doubt; see the notes after the results.", "structure": {"cell": {"a": 7.347, "c": 4.092}, "sites": [["Th", "3f", 0.4146, 0, 0], ["Pt", "1a", 0, 0, 0], ["Pt", "2d", "1/3", "2/3", 0.5], ["Ga", "3g", 0.7609, 0, 0.5]], "relaxed_in": "r²SCAN", "starting_structure": "a calculated one from the Materials Project"}, "values": {"replaces": "Ga", "heat_of_solution_from_its_element_eV": -0.87, "chemical_potential_of_the_replaced_atom_for_that_heat_from_its_element_eV": -0.79, "heat_of_solution_at_saturation_eV": -0.02, "change_of_volume_Å3_per_solute_atom": 0.6}, "ground_state": {"method": "r²SCAN", "program": "dft", "energy_above_hull_meV_per_atom": 0, "magnetic_order": "none"}, "notes_on_the_results": {"notes": ["Its heat of solution on Ga is −0.87 eV, counted from fcc Al (space group Fm-3m), so dissolving it gives off heat. That is for the growth of the host that favours the solute most, with a chemical potential, counted from the element at 0 K, of −0.79 eV for Ga, in equilibrium with solid ThPt from the Materials Project. The heat would be 0.44 eV on Th, 0.60 eV on Pt1 and 0.63 eV on Pt2, in the growth that favours each. So those differences needn't be site preferences. The Al prefers the site of Ga to that of Pt1 by 1.47 eV where the host is grown poorest in Ga or Pt, and the site of Ga to that of Th by 0.93 eV where it is poorest in Th. At saturation the heat on Ga is −0.02 eV, with chemical potentials, counted from the elements at 0 K, of −0.82 eV for Al and −0.76 eV for Ga, in equilibrium with solid ThPtAl from the Materials Project. With little or no cost even then, it may dissolve far beyond the dilute limit, or form a compound that isn't listed.", "With the Al on Ga, relaxing moves the nearest atoms: 4 Pt by 0.04 Å inwards on average; 2 Ga by 0.01 Å inwards. The Al ends 0.07 Å off the site, and as nearest neighbours has 4 Pt at 2.63 to 2.85 Å and 2 Ga at 2.97 Å. By the cell's stress and the host's bulk modulus, each atom of Al would swell the crystal by 0.6 Å³, or 3% of a mean atom's volume. This state has no moments, and no run started with one on the solute.", "On Th the Al would change the volume by −13.1 Å³, and has 5 Pt at 2.66 to 3.10 Å and 6 Ga at 3.03 to 3.58 Å. On Pt1 it would change the volume by +5.5 Å³, and has 6 Ga at 2.72 Å and 3 Th at 3.11 Å. On Pt2 it would change the volume by +5.3 Å³, and has 3 Ga at 2.81 Å and 6 Th at 3.09 Å.", "No site between the atoms was calculated. Each cell was relaxed again after the Al had been pushed 0.3 Å off its place, so that no symmetry could hold it. That gained no more than 0.02 eV. A lower form may still have been missed. Zero-point motion and the entropy of vibrations are left out.", "The remaining notes are on the crystal's structure and ground state.", "Learned potentials relaxed some other structures of this formula and put them higher, and DFT didn't calculate them, so one may still be lower."]}, "run_times": {"this_property": ["Choice of a supercell: 2 s on 16 vCPUs (AMD EPYC).", "r²SCAN single point, 11 runs: from 82 s (9 atoms, 1,050 k-points) to 7.0 min (54 atoms, 175 k-points) on 16 vCPUs (Intel Xeon), summing to 38 min.", "r²SCAN relaxation in a fixed cell, 12 runs (54 atoms, 3×3×3 k-mesh): from 57 s (4 steps) to 5.0 min (7 steps) on 16 vCPUs (Intel Xeon), summing to 31 min.", "Together these used 19 vCPU-hours.", "Its runs, timed or not, include those on the perfect crystal, but not any shared ones behind its elements' energies and its competing phases."]}}